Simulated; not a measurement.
{"formula": "Y3Fe7B2", "space_group": "P6_3/mmc", "property": "Bader charges", "method": {"name": "r²SCAN, with Bader's analysis of the density", "program": "our DFT code", "known_error": "In our tests on over 100 crystals, our DFT code's and VASP's mean charges of an element differed by 0.01 e in the median, and by about 0.3 e at most, in perchlorates, where our DFT code's match a calculation with all the electrons."}, "notes": ["Sites are numbered by element in the order of the structure's list, and are given only where an element's atoms differ by 0.05 e or more.", "A Bader charge is not an oxidation state: in a salt it's usually smaller, and in an alloy it also counts how the atoms share the space.", "Our own script averages the atoms' charges, and gives any maximum of the density on a bond between two like atoms of a non-metal or metalloid to those atoms.", "Electrons between the atoms, as in an electride, count as an atom's unless the density has a maximum there.", "The remaining notes are on the crystal's structure and ground state.", "r²SCAN puts the magnetic metals Cr, Fe and Co too low in energy beside many of their compounds, so one that has been made can seem unstable, most of all where that element is among its competing phases.", "r²SCAN can give a metal moments that are too large, or that the real one lacks, and can choose the wrong order."], "caution": "The crystal's structure or ground state is in some doubt; see the notes after the results.", "values": {"mean_charges_e": {"Y": 1.48, "Fe": -0.37, "B": -0.91}, "charges_of_unlike_sites_e": {"Y1": 1.58, "Y2": 1.43, "Fe1": -0.64, "Fe2": -0.33, "B1": -0.88, "B2": -0.93}, "mean_basin_volumes_Å3": {"Y": 14.6, "Fe": 14.9, "B": 10.4}}, "structure": {"cell": {"a": 5.165, "c": 14.63}, "sites": [["Y", "2c", "1/3", "2/3", 0.25], ["Y", "4f", "1/3", "2/3", 0.0344], ["Fe", "2a", 0, 0, 0], ["Fe", "12k", 0.1651, 0.3302, 0.6463], ["B", "2b", 0, 0, 0.25], ["B", "2d", "1/3", "2/3", 0.75]], "relaxed_in": "r²SCAN", "starting_structure": "a guess, made by putting other elements into another crystal's structure, and relaxing or resizing it with learned potentials"}, "ground_state": {"method": "r²SCAN", "program": "our DFT code", "energy_above_hull_meV_per_atom": 51, "magnetic_order": "ferromagnetic", "kind_of_order_is_decided_in_this_method": false}, "notes_on_the_results": {"notes": ["The remaining notes are on the crystal's structure and ground state.", "The magnetic order is undecided, since the lowest states are too close to rank with confidence."]}, "run_times": {"this_property": ["Our DFT code, r²SCAN single point with Bader charges (24 atoms, 400 k-points, spin-polarised): 70 s on 16 vCPUs (Intel Xeon)."]}}